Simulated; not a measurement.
{"formula": "InTaO4", "space_group": "Pnc2", "property": "electronic permittivity and Born charges", "method": {"name": "HSE06 perturbation theory, with the ions held, on the structure from r²SCAN", "program": "dft", "known_error": "In our tests of HSE06 on 19 crystals without moments, the electronic permittivity was typically 2% from the measured one, and at worst 35% too low."}, "notes": ["The indices and the reflectance, at normal incidence, hold well below the gap and above the vibrations, and the polarisability is by Clausius and Mossotti's relation. A single permittivity is a mean over directions, and the single index and the reflectance follow from the mean electronic permittivity. The principal indices are listed lowest first, and the birefringence is their spread.", "Tensors have x along a and y in the plane of a and b, and a Born tensor is that of the atom at its site's listed position, with a row for each direction of the field. An element's sites are numbered in the structure's order.", "The structure's stability wasn't tested in HSE06.", "The values leave out spin–orbit coupling.", "The remaining notes are on the crystal's structure and ground state.", "In a wide-gap oxide of Ti, V, Nb, Ta, Mo or W, the gap in r²SCAN is typically 0 to 15% below the measured edge of absorption, by our tests."], "caution": "The crystal's structure or ground state is in some doubt; see the notes after the results.", "structure": {"cell": {"a": 5.237, "b": 4.804, "c": 5.774}, "sites": [["In", "2a", 0, 0, 0], ["Ta", "2b", 0.5, 0, 0.3624], ["O", "4c", 0.1922, 0.2095, 0.2879], ["O", "4c", 0.3483, 0.7409, 0.5689]], "relaxed_in": "r²SCAN", "starting_structure": "a calculated one from the Alexandria database"}, "values": {"electronic_permittivity": 4.3, "refractive_index": 2.07, "principal_refractive_indices": [2.025, 2.096, 2.099], "birefringence": 0.074, "reflectance_below_the_gap": 0.122, "electronic_polarisability_Å3_per_formula_unit": 9.08, "electronic_permittivity_tensor": [[4.41, 0, 0], [0, 4.39, 0], [0, 0, 4.1]], "born_charges_e": [{"site": "In", "mean": 3.74, "tensor": [[4.32, 0.52, 0], [0, 3.55, 0], [0, 0, 3.34]]}, {"site": "Ta", "mean": 6.29, "tensor": [[5.85, -0.5, 0], [0.22, 6.9, 0], [0, 0, 6.13]]}, {"site": "O1", "mean": -2.41, "tensor": [[-3.07, 0.94, -0.44], [1.09, -2.24, -0.09], [-0.25, -0.24, -1.94]]}, {"site": "O2", "mean": -2.6, "tensor": [[-2.02, -0.63, 0.17], [-0.78, -2.99, 1.56], [0.35, 1.49, -2.8]]}]}, "ground_state": {"method": "r²SCAN", "program": "dft", "energy_above_hull_meV_per_atom": 30, "magnetic_order": "none"}, "notes_on_the_results": {"notes": ["The remaining notes are on the crystal's structure and ground state.", "The crystal lies 30 meV per atom above another structure of this formula, a measured one (COD 4329321) in space group P2/c."]}, "run_times": {"this_property": ["HSE06 single point (12 atoms, 3×3×3 k-mesh): 15 s on 16 vCPUs (AMD EPYC).", "HSE06 DFPT permittivity and Born charges with their ground state (12 atoms, 3×3×3 k-mesh, 4×4×4 k-mesh for the field's response in a reduced basis, 6×6×6 k-mesh for the sum of the electric susceptibility, 18-point k-mesh for the exact exchange in that response): 16 min on 16 vCPUs (AMD EPYC).", "Together these used 4.3 vCPU-hours."]}}